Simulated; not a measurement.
{"formula": "NaIr2P2", "space_group": "I4/mmm", "property": "pair of antisites", "of": {"defect": "Ir and Na on each other's sites", "ends_as": "another defect, in which an exchanged atom lies far from the site that it was given", "charge": 0}, "method": {"name": "r²SCAN supercell, relaxed in a fixed cell", "program": "our DFT code", "known_error": "It wasn't checked against measurement; in our tests larger cells changed it by up to 0.52 eV, and may change it by more where the two atoms aren't neighbours or leave their sites."}, "notes": ["Two nearby atoms of unlike elements, from among Ir and Na, were exchanged in a supercell of 60 atoms that repeats every 11.1 Å, and all atoms were relaxed in the fixed cell.", "The values leave out spin–orbit coupling."], "caution": "Some of these results are doubtful; see the notes after them.", "structure": {"cell": {"a": 3.923, "c": 11.875}, "sites": [["Na", "2a", 0, 0, 0], ["Ir", "4d", 0, 0.5, 0.25], ["P", "4e", 0, 0, 0.358]], "relaxed_in": "r²SCAN", "starting_structure": "a calculated one, made by putting other elements into a structure from the Materials Project or the Crystallography Open Database and relaxing it with the learned potential PET-OMat"}, "values": {"energy_to_exchange_two_nearby_atoms_eV": 4.46}, "ground_state": {"method": "r²SCAN", "program": "our DFT code", "energy_above_hull_meV_per_atom": 35, "magnetic_order": "none"}, "repeats": [{"of": "a swap", "report": ["Swap, by VASP in r²SCAN, with the atoms where our DFT code left them: 4.44 eV.", "It ran on the relaxation's k-points, where it gave 4.50 eV, and takes the first calculation's correction for finer ones. Its own bands weren't checked for crowding by electrons or holes.", "The repeat keeps the first calculation's atoms and supercell, so it doesn't show whether a lower form was missed, or test the supercell's size."]}], "notes_on_the_results": {"notes": ["The pair is Ir–Na (3.56 Å), whose exchange takes 4.46 eV.", "The exchanged Ir ends 1.9 Å from the site that it was given, so the energy is that of what the swap turns into, and not of a plain pair of antisites. The distances that shorten by 0.4 Å or more, to under 3.6 Å, are 2 Ir–P from 3.25 to 2.19 Å, 2 Na–Na from 3.56 to 3.06 Å, 1 Ir–Na from 3.92 to 2.80 Å, 1 Ir–P from 3.25 to 2.41 Å, 1 Na–Na from 3.92 to 3.29 Å, 1 Ir–Ir from 3.56 to 2.92 Å and 3 more, which may include new bonds. In all, 1 Ir, 1 Na and 1 P move by 0.7 to 1.9 Å.", "A learned potential (PET-OMat) gave DFT its first guess. It also pushed the atoms around this pair to look for other minima, and the lowest that it reached in that way led DFT to the form that counts."]}, "run_times": {"this_property": ["The learned potential PET-OMat, relaxations of a supercell with an antisite pair (60 atoms, 1 defect position): 66 s on 16 vCPUs (AMD EPYC).", "Our DFT code, r²SCAN relaxation in a fixed cell, 3 runs (60 atoms, 16 k-points): from 34 s (5 steps) to 5.0 min (16 steps) on 16 vCPUs, summing to 6.4 min.", "Our DFT code, r²SCAN single point, 6 runs: from 20 s (5 atoms, 1,728 k-points) to 2.9 min (60 atoms, 144 k-points) on 16 vCPUs (AMD EPYC), summing to 6.8 min.", "Our DFT code, r²SCAN single point (5 atoms, 192 k-points): 7 s on 4 vCPUs (Intel Xeon).", "Together these used 3.8 vCPU-hours.", "Its runs, timed or not, include those on the perfect crystal."]}}